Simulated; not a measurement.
{"material": "amorphous HfSiO₄", "defect": "V in place of Hf", "method": "These results are calculated by density functional theory, in the hybrid HSE06 unless a key names another functional. The film is modelled by 6 periodic cells, with no surface, which were chosen from 8 for a low energy, a wide gap and few dangling bonds. First the learned potential PET-MAD-S 1.6 quenched them from the melt at about 70 K/ps, with springs to keep hot anions from pairing. r²SCAN then aged each by keeping whichever of over 100 local disturbances lowered it, and r²SCAN+rVV10 relaxed it to zero stress. Plain r²SCAN then relaxed its atoms once more. Each site is a random Hf atom of a cell. The film only relaxes about the defect, and isn't melted or annealed with it, so an impurity that was there during growth may be bonded otherwise. Our plane-wave PAW DFT code relaxed each charge at fixed volume and spin, first in r²SCAN (500 eV) from distorted starts and from the neighbouring charges' structures, and then in HSE06 (450 eV) from the best of those, at Γ. Spin–orbit coupling and zero-point motion are left out. Charged cells have Kumagai and Oba's correction, and vertical levels that of Gake et al., both in our own code, with the film's dielectric constants from perturbation theory in r²SCAN, at Γ in one to three of its cells.", "known_error": "In our tests, mostly on vacancies, H and main-group guests in oxides and nitrides, a site's thermodynamic level in HSE06 moved by 0.05 eV in VASP at the same structures (root mean square), by 0.2 in a cell four times as large, and by 0.2 with 60% more starts, which moved a mean of six sites by 0.1. Most hardly moved, and a few by 1 eV or more. Those starts moved HSE06's vertical levels by 0.4 eV, and formation energies in both HSE06 and r²SCAN by 0.2, apart from two sites in Si₃N₄. Where we compared them, HSE06's gaps of such cells lay from about 1.5 eV under measured ones (SiO₂ and AlN) to about 1 over (Nb₂O₅), so whether a level near an edge is in a real film's gap isn't settled.", "check_against_measurements": "In HSE06, eleven vertical levels in amorphous oxides were 0.9 eV from measured absorption, photoemission and detrapping energies (root mean square), which misses our bar of 0.6, though an absorption also has the attraction that these leave out. The error in a change was 1.2 eV, against 2.1 for predicting none. HSE06's thermodynamic levels in two silicate glasses failed against redox potentials in melts: under 80% of pairs were in order, and changes were worse than predicting none. A melt compensates each charge and these cells don't, and the errors follow the defect's charge, by about 1 eV for each unit.", "definitions": "A level is the Fermi level at which two relaxed charges are equal in energy, whatever barrier lies between them. A vertical level keeps the atoms of its first charge, and has no attraction between electron and hole. Each method's edges are its own highest filled and lowest empty levels of the same cell with nothing added. They can be tail states, and they and the film's own traps can lie on the miscoordinated atoms that a fast quench leaves. U is the level at which a charge gains an electron less that at which it loses one. It is given only at sites where every carrier is on or beside the defect, and the spin on the V changes in both steps with no bond between anions made or broken, so its mean needn't be the difference of the mean levels. A carrier counts as spread if under about half of it lies in a sphere of 15 atoms' volume. So small a cell can't hold a shallow, hydrogen-like state. A state with no unpaired electron is spin-restricted. Each method has its own state of each charge, which is the lowest that it found, except that one with a spread carrier has to be 0.7 eV lower to count, and one with a carrier trapped elsewhere 0.5 eV. Charges that weren't tried can be lower, as the film itself can trap further carriers. A bond is any contact within 0.45 Å of the covalent radii's sum that no third atom bridges at over 80°. Formation energies have the Fermi level at the method's own valence edge, and exchange atoms with bcc V and hcp Hf. They leave out what the glass itself gained, where undoing the defect shows a gain. If the V held all the change, its formal valence would be the charge plus 4. An atom's spin or share is that in its Voronoi cell.", "charges_tried": ["+1", "0", "−1", "−2"], "site": "6 of 6", "place_angstrom": [7.96, 3.81, 1.02], "bonds_of_the_Hf_that_was_there_in_r2scan": "O at 1.94, O at 1.99, O at 2.08, O at 2.08, O at 2.17, O at 2.33 Å", "the_host_cells_atoms_by_number_of_bonds_in_r2scan": {"Hf": {"5": 3, "6": 12, "7": 3}, "O": {"2": 36, "3": 36}, "Si": {"4": 18}}, "structure_before_relaxing_made_from_the_r2scan_host": {"lattice_angstrom": [[11.503, -0.005, 0.246], [-0.005, 11.708, -0.087], [0.246, -0.087, 11.244]], "positions_angstrom": {"Hf1": [4.73, 9.12, 5.4], "Hf2": [11.22, 11.03, 1.56], "Hf3": [3.26, 10.63, 8.06], "Hf4": [6.1, 2.56, 10.02], "Hf5": [11.15, 4.14, 5.41], "Hf6": [0.31, 0.24, 9.45], "Hf7": [7.0, 9.18, 3.42], "Hf8": [5.01, 0.48, 4.88], "Hf9": [8.44, 10.36, 5.98], "Hf10": [10.75, 2.57, 1.66], "Hf11": [3.76, 6.9, 3.51], "Hf12": [0.2, 5.58, 2.58], "Hf13": [6.19, 4.19, 4.73], "Hf14": [1.15, 3.53, 7.86], "Hf15": [9.31, 4.44, 9.1], "Hf16": [8.78, 1.14, 3.91], "Hf17": [2.84, 3.65, 4.81], "O18": [5.08, 11.12, 8.54], "O19": [7.39, 2.62, 5.31], "O20": [8.07, 10.08, 10.47], "O21": [9.92, 3.2, 11.4], "O22": [4.56, 1.51, 2.3], "O23": [4.51, 2.45, 4.93], "O24": [8.38, 10.76, 4.04], "O25": [1.13, 10.72, 4.95], "O26": [1.14, 11.14, 7.56], "O27": [5.47, 7.88, 3.83], "O28": [8.85, 7.53, 6.06], "O29": [4.18, 7.17, 1.52], "O30": [2.45, 2.82, 10.64], "O31": [10.13, 10.99, 9.15], "O32": [10.37, 10.15, 6.42], "O33": [10.85, 6.95, 7.58], "O34": [1.98, 6.53, 2.33], "O35": [0.61, 4.25, 0.92], "O36": [5.68, 4.45, 6.58], "O37": [0.27, 2.0, 8.65], "O38": [9.81, 2.66, 5.28], "O39": [4.0, 8.75, 7.37], "O40": [4.64, 1.43, 10.72], "O41": [2.02, 6.72, 7.61], "O42": [6.63, 2.12, 0.71], "O43": [2.31, 2.56, 3.18], "O44": [0.53, 8.11, 9.31], "O45": [8.84, 2.58, 2.45], "O46": [6.76, 9.24, 5.72], "O47": [8.51, 5.93, 8.13], "O48": [2.34, 0.88, 1.07], "O49": [6.34, 3.58, 2.67], "O50": [1.36, 5.11, 4.4], "O51": [9.48, 10.23, 1.32], "O52": [10.56, 0.79, 2.93], "O53": [6.78, 1.02, 3.3], "O54": [6.97, 9.44, 1.51], "O55": [10.72, 6.71, 1.57], "O56": [3.85, 10.98, 6.02], "O57": [3.78, 7.14, 5.62], "O58": [7.65, 5.52, 4.67], "O59": [10.01, 5.72, 10.44], "O60": [7.64, 3.94, 10.27], "O61": [2.98, 5.41, 11.24], "O62": [4.44, 6.16, 8.07], "O63": [8.8, 0.68, 6.1], "O64": [1.87, 8.01, 0.22], "O65": [6.29, 0.24, 6.39], "O66": [1.07, 8.8, 6.71], "O67": [2.98, 0.01, 3.55], "O68": [2.47, 0.39, 9.62], "O69": [3.12, 4.03, 7.05], "O70": [11.27, 0.98, 0.4], "O71": [0.74, 10.19, 10.8], "O72": [3.01, 9.03, 3.99], "O73": [6.84, 1.36, 8.74], "O74": [4.89, 3.74, 9.03], "O75": [7.73, 10.74, 7.99], "O76": [4.26, 5.01, 4.05], "O77": [1.16, 2.95, 5.82], "O78": [8.34, 5.67, 1.42], "O79": [8.46, 7.83, 3.58], "O80": [10.28, 5.95, 4.47], "O81": [1.17, 4.69, 9.47], "O82": [10.96, 4.36, 7.49], "O83": [5.42, 10.47, 3.91], "O84": [8.8, 7.98, 0.19], "O85": [8.98, 8.61, 8.41], "O86": [11.08, 3.72, 3.33], "O87": [8.7, 2.96, 7.78], "O88": [1.09, 10.15, 2.43], "O89": [2.82, 9.36, 9.46], "Si90": [2.98, 1.28, 2.51], "Si91": [8.6, 2.3, 6.36], "Si92": [3.53, 7.18, 7.22], "Si93": [1.56, 8.88, 10.3], "Si94": [0.46, 10.25, 6.33], "Si95": [6.07, 2.03, 2.23], "Si96": [6.41, 0.03, 7.99], "Si97": [2.75, 6.85, 0.89], "Si98": [9.26, 7.24, 7.6], "Si99": [3.07, 1.34, 10.81], "Si100": [0.71, 7.64, 7.78], "Si101": [1.84, 4.31, 10.87], "Si102": [9.43, 6.55, 0.59], "Si103": [4.55, 4.57, 7.71], "Si104": [8.79, 6.67, 4.64], "Si105": [8.82, 10.08, 9.07], "Si106": [8.27, 9.43, 0.6], "Si107": [2.06, 10.32, 3.7], "V108": [7.96, 3.81, 1.02]}}, "gap_in_hse06_ev": 5.85, "gap_in_r2scan_ev": 4.68, "levels": [{"charges": "+1/0", "above_valence_edge_in_hse06_ev": 1.88, "below_conduction_edge_in_hse06_ev": 3.98, "above_valence_edge_in_r2scan_ev": 1.51}, {"charges": "0/−1", "above_valence_edge_in_hse06_ev": 3.49, "below_conduction_edge_in_hse06_ev": 2.36, "above_valence_edge_in_r2scan_ev": 2.97}, {"charges": "−1/−2", "above_valence_edge_in_hse06_ev": 4.8, "below_conduction_edge_in_hse06_ev": 1.05, "above_valence_edge_in_r2scan_ev": 3.99}], "vertical_levels": [{"from_charge": "+1", "to_charge": "0", "above_valence_edge_in_hse06_ev": 3.17, "below_conduction_edge_in_hse06_ev": 2.68}, {"from_charge": "0", "to_charge": "+1", "above_valence_edge_in_hse06_ev": 0.63, "below_conduction_edge_in_hse06_ev": 5.22}, {"from_charge": "0", "to_charge": "−1", "above_valence_edge_in_hse06_ev": 5.03, "below_conduction_edge_in_hse06_ev": 0.83}, {"from_charge": "−1", "to_charge": "0", "above_valence_edge_in_hse06_ev": 1.91, "below_conduction_edge_in_hse06_ev": 3.94}, {"from_charge": "−1", "to_charge": "−2", "above_valence_edge_in_hse06_ev": 6.44, "below_conduction_edge_in_hse06_ev": -0.59, "notes_on_hse06": ["Here it lies within the conduction band."]}, {"from_charge": "−2", "to_charge": "−1", "above_valence_edge_in_hse06_ev": 3.29, "below_conduction_edge_in_hse06_ev": 2.56}], "u_by_charge_in_hse06_ev": {"0": 1.62, "−1": 1.31}, "states_in_hse06": [{"charge": "+1", "unpaired_electrons": 0, "lowest_of_the_charges_tried_at_fermi_levels": "below 1.88 eV", "formation_energy_in_r2scan_ev": 1.4, "correction_included_in_hse06_ev": 0.03, "bonds_of_the_added_V": "O at 1.67, O at 1.70, O at 1.85, O at 1.86, O at 1.94 Å", "unpaired_electrons_tried_in_either_method": [0], "starts": {"HSE06": 1, "r²SCAN": 7}, "largest_force_ev_per_angstrom": 0.01, "relaxed_positions_of_atoms_that_moved_over_0.15_angstrom": {"Hf3": [3.35, 10.61, 8.18], "Hf8": [4.94, 0.52, 5.04], "Hf15": [9.25, 4.55, 8.81], "O18": [5.18, 11.06, 8.66], "O19": [7.33, 2.64, 5.17], "O20": [8.11, 9.91, 10.42], "O21": [9.98, 3.11, 11.26], "O28": [8.99, 7.72, 5.91], "O32": [10.45, 10.32, 6.42], "O42": [6.72, 2.39, 0.74], "O45": [8.81, 2.63, 2.2], "O47": [8.45, 6.07, 7.92], "O49": [6.19, 3.65, 2.84], "O51": [9.55, 9.97, 1.25], "O53": [6.84, 1.05, 3.13], "O55": [10.57, 6.54, 1.52], "O59": [9.96, 5.68, 10.28], "O60": [7.81, 3.84, 10.26], "O63": [8.65, 0.68, 6.01], "O64": [1.72, 7.93, 0.2], "O65": [6.17, 0.49, 6.58], "O73": [6.93, 1.32, 8.97], "O78": [8.37, 5.19, 1.2], "O84": [8.51, 7.72, 0.3], "O85": [9.07, 8.72, 8.26], "O87": [8.52, 3.03, 7.65], "Si91": [8.49, 2.3, 6.27], "Si95": [6.08, 2.18, 2.26], "Si98": [9.31, 7.35, 7.46], "Si102": [9.36, 6.38, 0.48], "Si106": [8.24, 9.28, 0.58], "V108": [8.26, 3.57, 0.7]}}, {"charge": "0", "unpaired_electrons": 1, "carriers": "on or beside the defect", "lowest_of_the_charges_tried_at_fermi_levels": "above 1.88 eV and below 3.49 eV", "formation_energy_in_r2scan_ev": 2.91, "bonds_of_the_added_V": "O at 1.72, O at 1.78, O at 1.94, O at 1.95, O at 1.97 Å", "atoms_with_most_spin": [{"atom": "V108", "spin": 0.96}], "unpaired_electrons_tried_in_either_method": [1], "starts": {"HSE06": 1, "r²SCAN": 8}, "largest_force_ev_per_angstrom": 0.016, "relaxed_positions_of_atoms_that_moved_over_0.15_angstrom": {"O21": [9.9, 3.1, 11.23], "O38": [9.67, 2.76, 5.17], "O42": [6.66, 2.33, 0.73], "O45": [8.81, 2.57, 2.27], "O49": [6.19, 3.61, 2.83], "O51": [9.58, 9.99, 1.29], "O55": [10.56, 6.59, 1.61], "O66": [0.95, 8.74, 6.59], "O78": [8.32, 5.28, 1.28], "O84": [8.55, 7.76, 0.31], "Si102": [9.36, 6.39, 0.56], "V108": [8.13, 3.65, 0.78]}}, {"charge": "−1", "unpaired_electrons": 2, "carriers": "on or beside the defect", "lowest_of_the_charges_tried_at_fermi_levels": "above 3.49 eV and below 4.80 eV", "formation_energy_in_r2scan_ev": 5.88, "correction_included_in_hse06_ev": 0.33, "bonds_of_the_added_V": "O at 1.84, O at 1.96, O at 2.02, O at 2.07, O at 2.09, O at 2.27 Å", "atoms_with_most_spin": [{"atom": "V108", "spin": 1.82}], "unpaired_electrons_tried_in_either_method": [0, 2], "starts": {"HSE06": 1, "r²SCAN": 14}, "largest_force_ev_per_angstrom": 0.006, "relaxed_positions_of_atoms_that_moved_over_0.15_angstrom": {"Hf5": [11.23, 4.08, 5.28], "Hf10": [10.58, 2.62, 1.49], "Hf14": [1.15, 3.5, 7.71], "Hf15": [9.11, 4.35, 9.42], "O21": [9.7, 3.15, 11.2], "O22": [4.61, 1.37, 2.3], "O28": [8.88, 7.3, 6.14], "O30": [2.42, 2.8, 10.8], "O33": [10.78, 6.88, 7.82], "O35": [0.45, 4.32, 0.76], "O37": [0.29, 1.94, 8.51], "O44": [0.66, 8.23, 9.26], "O47": [8.42, 5.9, 8.35], "O51": [9.58, 10.09, 1.28], "O60": [7.42, 4.07, 10.42], "O66": [0.88, 8.68, 6.59], "O77": [1.23, 2.85, 5.68], "O78": [8.43, 5.45, 1.47], "O81": [1.27, 4.59, 9.36], "O82": [11.11, 4.4, 7.25], "O84": [8.63, 7.84, 0.3], "O86": [11.07, 3.69, 3.18], "O89": [2.97, 9.45, 9.56], "Si98": [9.19, 7.13, 7.71]}}, {"charge": "−2", "unpaired_electrons": 3, "carriers": "on or beside the defect", "lowest_of_the_charges_tried_at_fermi_levels": "above 4.80 eV", "formation_energy_in_r2scan_ev": 9.87, "correction_included_in_hse06_ev": 0.92, "bonds_of_the_added_V": "O at 2.04, O at 2.12, O at 2.14, O at 2.15, O at 2.17, O at 2.34 Å", "atoms_with_most_spin": [{"atom": "V108", "spin": 2.67}], "unpaired_electrons_tried_in_either_method": [1, 3], "starts": {"HSE06": 1, "r²SCAN": 19}, "largest_force_ev_per_angstrom": 0.012, "relaxed_positions_of_atoms_that_moved_over_0.15_angstrom": {"Hf5": [11.27, 4.05, 5.2], "Hf9": [8.38, 10.48, 6.08], "Hf10": [10.51, 2.68, 1.43], "Hf12": [0.03, 5.58, 2.38], "Hf14": [1.15, 3.5, 7.66], "Hf15": [9.09, 4.35, 9.42], "O20": [8.15, 9.73, 10.5], "O21": [9.71, 3.1, 11.04], "O22": [4.67, 1.33, 2.32], "O28": [8.91, 7.29, 6.07], "O33": [10.81, 6.91, 7.77], "O35": [0.43, 4.31, 0.7], "O37": [0.29, 1.95, 8.5], "O43": [2.47, 2.57, 3.04], "O47": [8.44, 5.93, 8.3], "O50": [1.42, 5.03, 4.23], "O51": [9.62, 9.98, 1.26], "O55": [11.06, 7.02, 1.32], "O60": [7.38, 4.18, 10.37], "O64": [2.02, 8.11, 0.2], "O66": [0.92, 8.74, 6.65], "O75": [7.73, 10.81, 8.15], "O77": [1.26, 2.82, 5.65], "O78": [9.38, 5.24, 1.69], "O81": [1.31, 4.59, 9.31], "O82": [11.15, 4.42, 7.17], "O84": [8.59, 7.62, 0.53], "O85": [8.93, 8.65, 8.23], "O86": [11.15, 3.62, 3.16], "O87": [8.86, 3.04, 7.82], "Si102": [9.71, 6.44, 0.62], "Si106": [8.33, 9.19, 0.69]}}]}